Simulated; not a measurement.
{"formula": "ScMnCoSi2", "space_group": "I-4m2", "property": "orbital make-up of the electronic states", "method": {"name": "r²SCAN, with Löwdin's projections of the states", "program": "our DFT code", "known_error": "In our tests on 61 crystals, our DFT code and VASP agreed within 0.05 eV on a centre and 1 point on a share nine times in ten, but another choice of orbitals often changes a share by 10 to 60% of itself, and typically moves a centre by 0.1 eV, or by 0.3 for an early metal's d and 0.7 for a metal's p."}, "notes": ["Our DFT code projects the states on free atoms' orbitals, made orthogonal by Löwdin's method, and our own script averages over energy, so counts and shares are approximate.", "A shell's centre is the mean energy of the middle 80% of its filled states, over all its element's atoms, and its marks are the means around their 10% and 90% points. Its count includes its share of the bonds, so a formally empty shell has one too.", "Energies are from the Fermi level, and states are counted down to −12 eV, or −17 for Sc 3d and Si 3p. A shell may have gaps between its marks, so its centre is a mean and needn't be a level. Weight in a distant band can pull a mark far out, and the centre too.", "Densities of states are of both spins, and are converged to about 5%, except beside narrow peaks and in dips. Those at the Fermi level are averaged over about 0.1 eV, so beside a steep edge they take in its tail.", "The rest of the states lies in shells that aren't named, such as most elements' outer s, or in no orbital, as between the atoms. Most metals' empty p shells aren't projected on, so their neighbours' counts and shares take in part of that weight.", "The d shell of Sc is wide enough to take in part of the neighbours' states, so its weight in the filled states and at the Fermi level can be too high.", "The remaining notes are on the crystal's structure and ground state.", "r²SCAN puts the magnetic metals Cr, Fe and Co too low in energy beside many of their compounds, so one that has been made can seem unstable, most of all where that element is among its competing phases.", "r²SCAN can give a metal moments that are too large, or that the real one lacks, and can choose the wrong order."], "structure": {"cell": {"a": 3.745, "c": 10.166}, "sites": [["Sc", "2a", 0, 0, 0], ["Mn", "2c", 0, 0.5, 0.25], ["Co", "2d", 0, 0.5, 0.75], ["Si", "4e", 0, 0, 0.3862]], "relaxed_in": "r²SCAN", "starting_structure": "a calculated one from the Open Quantum Materials Database"}, "values": {"filled_shells": {"Sc 3d": {"electrons_per_atom": 1.9, "centre_eV": -2.3, "lower_mark_eV": -6.8, "upper_mark_eV": -0.4}, "Mn 3d": {"electrons_per_atom": 5.8, "centre_eV": -2.85, "lower_mark_eV": -4.8, "upper_mark_eV": -1.1}, "Co 3d": {"electrons_per_atom": 8.0, "centre_eV": -2.16, "lower_mark_eV": -3.9, "upper_mark_eV": -0.8}, "Si 3p": {"electrons_per_atom": 3.2, "centre_eV": -3.81, "lower_mark_eV": -6.8, "upper_mark_eV": -1.4}}, "states_at_the_fermi_level_per_eV_per_atom": 0.4, "mean_states_per_eV_per_atom_in_ranges_from_the_fermi_level": {"−1.5 to 0 eV": 0.64, "−0.3 to 0 eV": 0.4, "0 to 0.3 eV": 0.39, "0 to 1.5 eV": 0.68}, "shares_at_the_fermi_level_percent": {"Co 3d": 34, "Mn 3d": 21, "Sc 3d": 20, "Si 3p": 19, "the rest": 7}, "states_at_the_fermi_level_per_eV_per_atom_of_its_element": {"Sc 3d": 0.39, "Mn 3d": 0.42, "Co 3d": 0.67, "Si 3p": 0.18}}, "ground_state": {"method": "r²SCAN", "program": "our DFT code", "energy_above_hull_meV_per_atom": 26, "magnetic_order": "ferromagnetic"}, "notes_on_the_results": {"notes": ["Within 1.5 eV of the Fermi level the density of states, per eV and atom and averaged over about 0.1 eV, is highest (1.07) at −1.25 eV. Within 1.5 eV of the Fermi level it is lowest (0.37) at +0.10 eV."]}, "run_times": {"this_property": ["Our DFT code, r²SCAN single point with density of states (5 atoms, 10×10×10 k-mesh, 19×19×19 k-mesh for the density of states, spin-polarised): 40 s on 16 vCPUs (AMD EPYC)."]}}